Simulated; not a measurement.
{"formula": "TlCuGa2Br8", "space_group": "P-3", "property": "relaxed structure and formation energy", "method": {"name": "r²SCAN+rVV10", "program": "our DFT code"}, "notes": ["A learned potential took the relaxation's first steps, and DFT finished it. No distortion of lower symmetry was looked for, except any that an order of spins or orbitals brings, so the crystal may be unstable against one.", "The values with spin–orbit coupling rest on a further run, with no atom moved. All the others leave it out. In our tests on six compounds, our DFT code and VASP differed by 0.01 eV per atom on average in the coupling's effect on the formation energy.", "The hull is built from a list of measured and predicted phases of these elements, in the same method. Most of those were relaxed by a learned potential and then loosely by DFT, which in a few left the potential's cell as it was.", "In our tests the cohesive energies of 22 transition metals missed by 0.4 eV per atom on average, and a compound carries its elements' errors in proportion.", "Without spin–orbit coupling, which lowers free atoms of Tl, Pb, Bi and Po, the cohesive energy is too high.", "A label such as Br1 counts that element's sites, in the structure's order.", "The formation energy is relative to hcp Tl, fcc Cu, α-Ga and solid Br₂.", "Our list of phases has no other structure of this formula, so none was compared.", "r²SCAN binds monovalent Cu in halides too weakly against divalent Cu and the metal, by 0.3 to 0.5 eV for each Cu atom in our tests against measurement. So it makes the real CuCl, CuBr and CuI unstable, and halides with less Cu too stable.", "r²SCAN+rVV10 puts Cu's and Ag's filled d levels too high, so such a compound's gap is typically 1 to 2 eV too narrow, and can close."], "structure": {"cell": {"a": 6.55, "c": 9.254}, "sites": [["Tl", "1a", 0, 0, 0], ["Cu", "1b", 0, 0, 0.5], ["Ga", "2d", "1/3", "2/3", 0.2528], ["Br", "2d", "1/3", "2/3", 0.0006], ["Br", "6g", -0.0042, 0.3204, 0.3295]], "relaxed_in": "r²SCAN+rVV10", "before_relaxation": {"source": "a calculated one from the Alexandria database", "space_group": "P-3", "cell": {"a": 6.821, "c": 9.605}, "sites": [["Tl", "1a", 0, 0, 0], ["Cu", "1b", 0, 0, 0.5], ["Ga", "2d", "1/3", "2/3", 0.2563], ["Br", "2d", "1/3", "2/3", 0.0102], ["Br", "6g", 0.0135, 0.3202, 0.3303]]}}, "values": {"formation_energy_eV_per_atom": -0.846, "energy_above_hull_meV_per_atom": 29, "cohesive_energy_eV_per_atom": 2.88, "band_gap_eV": 1.83, "gap_is_direct": false, "least_direct_gap_eV": 1.84, "density_g_per_cm3": 5.06, "volume_Å3_per_atom": 28.65, "magnetic_order": "none", "formation_energy_with_spin_orbit_eV_per_atom": -0.826, "band_gap_with_spin_orbit_eV": 1.82, "least_direct_gap_with_spin_orbit_eV": 1.82, "dimensions_of_bonding": 3, "is_polar": false, "nearest_neighbours_Å": {"Ga–Br": 2.33, "Cu–Br": 2.64, "Tl–Br": 3.71}, "neighbours": {"Tl": "12 Br (6 at 3.71 and 6 at 3.78 Å) [TlBr₁₂ cuboctahedron]", "Cu": "6 Br at 2.64 Å [CuBr₆ octahedron]", "Ga": "4 Br (1 at 2.33 and 3 at 2.35 Å) [GaBr₄ tetrahedron]", "Br1": "1 Ga at 2.33 Å and 3 Tl at 3.78 Å", "Br2": "1 Ga at 2.35 Å, 1 Cu at 2.64 Å (Ga–Br–Cu 125°) and 1 Tl at 3.71 Å"}, "lowest_mixture_of_other_formulas": [{"formula": "CuGaBr4", "space_group": "P-42c", "share_of_atoms": 0.5, "formation_energy_eV_per_atom": -0.753, "structure_is_from": "the Materials Project"}, {"formula": "TlGaBr4", "space_group": "P2_1/c", "share_of_atoms": 0.5, "formation_energy_eV_per_atom": -0.996, "structure_is_from": "the Materials Project"}], "energy_above_that_mixture_meV_per_atom": 29}, "notes_on_the_results": {"notes": ["Through its 12 Br, Tl shares faces with 2 Cu, and edges with 6 Tl and 6 Ga. Through its 6 Br, Cu shares faces with 2 Tl, and corners with 6 Ga. Through its 4 Br, Ga shares edges with 3 Tl, and corners with 3 Cu.", "No moments survive from a start with parallel spins.", "The band gap is indirect, from M to Γ. The least direct gap lies at Γ."], "on_the_method": {"known_error": "On compounds with a large volume per atom in our tests, it missed measured formation enthalpies by 0.06 eV per atom and volumes by 1.7% on average. Its competing phases and elements may have used any of our builds. Put on one zero, their energies agreed within 0.13 meV per atom in nine of ten, but about one magnetic run in fifty ended in another state."}}, "run_times": {"relaxation_and_ground_state": ["The learned potential PET-MAD, first guess at the structure, which DFT may not use (12 atoms): 14 s on 4 vCPUs (AMD EPYC).", "Our DFT code, r²SCAN+rVV10 single point, 2 runs (12 atoms): 6 s (18 k-points) and 10 s (24 k-points, spin-polarised) on 4 vCPUs (Intel Xeon).", "Our DFT code, r²SCAN+rVV10 relaxation (12 atoms, 24 k-points, 7 steps): 15 s on 4 vCPUs (Intel Xeon).", "Our DFT code, r²SCAN+rVV10 relaxation (12 atoms, 150 k-points, 2 steps): 10 s on 16 vCPUs (Intel Xeon).", "Our DFT code, r²SCAN+rVV10 single point with band energies (12 atoms, 24 k-points, bands at 38 k-points): 8 s on 16 vCPUs (Intel Xeon).", "Our DFT code, r²SCAN+rVV10 single point with band energies (12 atoms, 24 k-points, bands at 10 k-points): 9 s on 4 vCPUs (Intel Xeon).", "Our DFT code, r²SCAN+rVV10+SOC single point with band energies (12 atoms, 18 k-points, bands at 9 k-points): 10 s on 16 vCPUs (Intel Xeon).", "Together these used 11 vCPU-minutes."]}}